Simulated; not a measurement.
{"formula": "CuInSeS", "space_group": "I2_12_12_1", "property": "electronic permittivity and Born charges", "method": {"name": "HSE06 perturbation theory, with the ions held, on the structure from r²SCAN", "program": "dft", "known_error": "In our tests of HSE06 on 19 crystals without moments, the electronic permittivity was typically 2% from the measured one, and at worst 35% too low."}, "notes": ["The structure's stability wasn't tested in HSE06.", "The remaining notes are on the crystal's structure and ground state.", "r²SCAN puts Cu's and Ag's filled d levels too high, so such a compound's gap is typically 0.6 to 1.1 eV too narrow, and can close."], "caution": "Some of these results are doubtful; see the notes after them.", "structure": {"cell": {"a": 5.653, "b": 5.663, "c": 11.411}, "sites": [["Cu", "4c", 0, 0.25, 0.14], ["In", "4c", 0, 0.25, 0.6274], ["Se", "4b", 0.25, 0.4639, 0], ["S", "4a", 0.2275, 0, 0.25]], "relaxed_in": "r²SCAN", "starting_structure": "a calculated one from the Materials Project"}, "values": {"electronic_permittivity": null, "refractive_index": null, "principal_refractive_indices": null, "birefringence": null, "reflectance_below_the_gap": null, "electronic_polarisability_Å3_per_formula_unit": null, "electronic_permittivity_tensor": null, "born_charges_e": null}, "ground_state": {"method": "r²SCAN", "program": "dft", "energy_above_hull_meV_per_atom": 5, "magnetic_order": "none"}, "notes_on_the_results": {"notes": ["The numbers that follow are only as calculated, and are too unsure to count as results. The response to a field didn't converge with the k-points of our usual mesh, and no finer one was run.", "Electronic permittivity ε∞, with the ions held: 7.16 along a, 7.31 along b and 7.13 along c, with a mean of 7.20. Well below the gap and above the vibrations, the mean gives a refractive index of 2.683, and the birefringence is 0.034.", "Born charges in e, as means over directions: Cu +0.94, In +2.88, Se −1.80 (principal values −2.45, −1.62 and −1.33), S −2.02 (principal values −2.75, −1.81 and −1.50).", "Where the gap without exact exchange is narrow or closed, as it is here, HSE06's electronic permittivity can be far off."]}, "run_times": {"this_property": ["HSE06 single point (8 atoms, 48 k-points): 3.2 min on 16 vCPUs (AMD EPYC).", "HSE06 DFPT permittivity and Born charges with their ground state (8 atoms, 48 k-points): 20 min on 16 vCPUs (AMD EPYC).", "Together these used 6.3 vCPU-hours."]}}